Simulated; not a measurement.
{"formula": "YInSe3", "space_group": "R3m", "property": "effective masses", "method": {"name": "r²SCAN+rVV10 without spin–orbit coupling or phonons, as the bare bands' conductivity masses, averaged over each edge's carriers at 300 K", "program": "The DFT code and BoltzTraP2 26.3.1", "known_error": "In our tests against HSE06 with spin–orbit coupling, r²SCAN's mean masses were 8% off for the electrons of 12 semiconductors and 13% off for the holes of nine, which were mostly too light."}, "notes": ["A carrier's mass is the harmonic mean over directions.", "The distance to the next band is the least at one k-point, among the states within 0.1 eV of the edge.", "Spin–orbit coupling on its heavy atoms can change the masses markedly.", "Spin–orbit coupling splits a degenerate valence top, and can make the holes' density-of-states mass lighter."], "caution": "The crystal's structure or ground state is in some doubt; see the notes after the results.", "values": {"electron_mass_mₑ": 0.21, "electron_masses_by_direction_mₑ": {"in the ab plane": 0.21, "along c": 0.22}, "electron_density_of_states_mass_mₑ": 0.2, "effective_density_of_conduction_states_at_300_K_per_cm3": 2.3e+18, "conduction_bottom_at": "Γ", "distance_to_the_next_conduction_band_eV": 2.45, "hole_mass_mₑ": 1.1, "hole_masses_by_direction_mₑ": {"in the ab plane": 0.74, "along c": 11}, "hole_density_of_states_mass_mₑ": 2.3, "effective_density_of_valence_states_at_300_K_per_cm3": 8.5e+19, "valence_top_at": "Γ", "distance_to_the_next_valence_band_eV": 0.0}, "structure": {"cell": {"a": 4.149, "c": 29.091}, "sites": [["Y", "3a", 0, 0, 0], ["In", "3a", 0, 0, 0.4783], ["Se", "3a", 0, 0, 0.3912], ["Se", "3a", 0, 0, 0.6185], ["Se", "3a", 0, 0, 0.8498]], "relaxed_in": "r²SCAN+rVV10", "starting_structure": "a calculated one from the Alexandria database"}, "ground_state": {"method": "r²SCAN+rVV10", "program": "dft", "energy_above_hull_meV_per_atom": 29, "magnetic_order": "none"}, "notes_on_the_results": {"notes": ["Two bands meet at the valence top, to within 5 meV.", "The remaining notes are on the crystal's structure and ground state.", "At its size, the gap in r²SCAN+rVV10 is typically 20 to 40% too narrow, by our tests, and can be under half the real one."]}, "run_times": {"this_property": ["r²SCAN+rVV10 single point with band energies, 4 runs (5 atoms, 100 k-points): from 9 s (bands at 49 k-points) to 14 s (bands at 90 k-points) on 4 vCPUs (AMD EPYC), summing to 44 s.", "r²SCAN+rVV10 single point with band energies, 2 runs (5 atoms, 100 k-points, bands at 320 k-points): 8 to 11 s each on 16 vCPUs (AMD EPYC).", "BoltzTraP2, band interpolation and Boltzmann transport (5 atoms, 4 bands, 224 irreducible k-points): 26 s on 4 vCPUs (Intel Xeon).", "Together these used 9.7 vCPU-minutes."]}}